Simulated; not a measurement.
{"formula": "PaOS", "space_group": "P4/nmm", "property": "effective masses", "method": {"name": "r²SCAN without spin–orbit coupling or phonons, as the bare bands' conductivity masses, averaged over each edge's carriers at 300 K", "program": "The DFT code and BoltzTraP2 26.3.1"}, "notes": ["A carrier's mass is the harmonic mean over directions.", "The distance to the next band is the least at one k-point, among the states within 0.1 eV of the edge.", "The masses are averaged over magnetic domains.", "The moments are held in their order, which a real crystal may have lost at 300 K. Another order, even of nearly the same energy, can halve or double a heavy mass.", "In reality an actinide's 5f bands are much changed by spin–orbit coupling and by correlation, which are left out, so the figures for any edge that is made of them are only a rough guide.", "The remaining notes are on the crystal's structure and ground state.", "Few compounds of Pa have been made, so a missing competing phase is likelier than usual.", "A partly filled 5f shell has several states in r²SCAN, and a calculation can end in one that is up to 0.1 eV per atom above the lowest, with another gap and another ranking of the magnetic orders.", "r²SCAN puts the filled 5f levels of protactinium too high and the empty ones too low, so the real gap may be much wider than r²SCAN's.", "The ground state's two gaps alone don't show whether spin–orbit coupling has inverted the bands.", "With spin–orbit coupling a gap in r²SCAN is usually too narrow, unless the bands are inverted, so it needn't be nearer the real one than the gap without.", "r²SCAN can choose the wrong magnetic order, or give one to a crystal that really has none."], "caution": "Some of these results are doubtful; see the notes after them.", "structure": {"origin_choice": 2, "cell": {"a": 3.815, "c": 6.809}, "sites": [["Pa", "2c", 0.25, 0.25, 0.2047], ["O", "2a", 0.75, 0.25, 0], ["S", "2c", 0.25, 0.25, 0.6384]], "relaxed_in": "r²SCAN", "starting_structure": "a calculated one from the Alexandria database"}, "values": {"electron_mass_mₑ": 5.3, "electron_masses_by_direction_mₑ": {"in the ab plane": 4.4, "along c": 9.1}, "electron_density_of_states_mass_mₑ": 11, "effective_density_of_conduction_states_at_300_K_per_cm3": 9.2e+20, "distance_to_the_next_conduction_band_of_its_spin_eV": 0.0, "hole_mass_mₑ": 4.1, "hole_masses_by_direction_mₑ": {"in the ab plane": 3.3, "along c": 8.4}, "hole_density_of_states_mass_mₑ": 9.8, "effective_density_of_valence_states_at_300_K_per_cm3": 7.7e+20, "distance_to_the_next_valence_band_of_its_spin_eV": 0.01}, "ground_state": {"method": "r²SCAN", "program": "dft", "energy_above_hull_meV_per_atom": 0, "magnetic_order": "antiferromagnetic"}, "notes_on_the_results": {"notes": ["Spin–orbit coupling, which is left out, takes much of r²SCAN's gap, so the real masses may be far from these, and even several times lighter.", "The gap of these bands, 0.30 eV, is well under HSE06's, 0.96, so their edges may be other states than the real ones, or have other shapes.", "The magnetic cell is twice as large as the crystal's primitive cell. That folds the bands, so the next band can be the same one, brought from another wavevector.", "The remaining notes are on the crystal's structure and ground state.", "The ground state's moments on protactinium are the spins alone, without the orbital moments that spin–orbit coupling brings. The real moments on protactinium, and their order, may be quite different, or they may vanish.", "In its magnetic order, a distortion strains the crystal by up to 0.7% and shifts atoms by up to 0.05 Å, which is averaged out in the structure that is given."], "on_the_method": {"known_error": "We have no test on magnets or on bands as narrow as its electrons' and holes', whose masses depend strongly on the functional, and whose real carriers often hop as small polarons."}}, "run_times": {"this_property": ["r²SCAN single point with band energies, 6 runs (12 atoms, 192 k-points, spin-polarised): from 11 s (bands at 80 k-points) to 54 s (bands at 320 k-points) on 16 vCPUs, summing to 2.3 min.", "BoltzTraP2, band interpolation and Boltzmann transport (12 atoms, 22 bands, 583 irreducible k-points): 11 s on 4 vCPUs (Intel Xeon).", "Together these used 37 vCPU-minutes."]}}